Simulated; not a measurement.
{"material": "Ta₃B₄ on Ge(110)", "family": "metallic compounds on silicon and germanium", "design": {"semiconductor": "Ge", "face": "(110)", "contact": "Ta3B4"}, "name": "Ta₃B₄ on Ge(110)", "semiconductor": "Ge", "semiconductor_face": "(110)", "contact": "Ta3B4", "contact_structure": "relaxed from COD 1511517", "contact_space_group": "Immm", "spin": "none, so any magnetic order is left out", "terminating_element": null, "segregated_element": null, "method": "Periodic cells of alternating semiconductor and contact, each with two interfaces and its own orientation of the contact, which takes the strain. The learned potential PET-MAD chose each cell's endings and arrangement. Our DFT code then relaxed all but the semiconductor's middle in r²SCAN (PAW, 480 eV). A barrier joins r²SCAN's Fermi level to the bulk's HSE06 band edges through the electrostatic potential in that middle, with spin–orbit coupling in the valence edge. It and the interface energy are means of the cell's two interfaces. The interface energy is against the bulk semiconductor and the strained contact, whose strain energy is the learned potential's, at the chemical potentials given, which are in the middle of any range that is left free, and against the pure element for any added atoms. That with no reservoir has each cell at the potentials that favour it least, of those that the two crystals allow. A relaxation has settled once its forces are under 0.12 eV/Å and the next step promises under 0.03 eV, or once they are under 0.35 eV/Å and two steps have gained under 0.03 eV.", "check_against_measurements": {"summary": "This method failed its comparison with measurements on such contacts. Against published barriers of 12 compound contacts on Si and Ge, half of them sputtered nitrides and most with one reading, it was 0.30 eV off (root mean square). The difference between two contacts was 0.36 eV off, which is worse than the 0.26 eV of predicting none, and had the right sign in only 7 of 18 pairs that differ by 0.2 eV or more. Three of the nitrides, including the worst miss, had an amorphous layer at the interface, which the calculation lacks, but it fails without them too. SiGe and interface energies are unchecked. So these values are this method's, and aren't known to be a real contact's.", "properties": {}}, "known_limit": "In the comparison with measurements, six of the seven contacts on Ge whose electron barriers were calculated under 0.35 eV measure 0.49 to 0.60 eV. So a low calculated electron barrier on Ge, or a high one for holes, is probably not a real contact's.", "notes": ["every interface is clean and at 0 K; the search lets the outer 3 to 4 Å of each crystal mix, which for a reactive metal can take up most or all of the contact, as that may be only 11 Å thick", "the search is short and can miss the lowest arrangement, and the barriers have no image lowering or band bending", "the k-mesh is shifted to leave out the zone's centre, so states at a band's very edge aren't sampled; a negative barrier means that the Fermi level lies in the band, and its size is rough", "VASP supplied the band edges' small steps from the k-mesh to the true extrema, and the spin–orbit shift"], "electron_barrier_eV": 0.47, "hole_barrier_eV": 0.18, "hse06_band_gap_eV": 0.65, "interface_energy_J_per_m2": 1.62, "interface_energy_with_no_reservoir_J_per_m2": 2.39, "values_are": "means over the cells", "cells_without_a_result": 0, "barrier_standard_error_eV": 0.1, "barrier_standard_error_is": "from the 0.14 eV by which such a contact's cells usually scatter", "chemical_potentials_against_the_elements_eV": {"Ge": 0.0, "Ta": -0.96, "B": -0.72}, "cells": [{"contact_face": "(001)", "contact_strains_percent": [-0.3, -1.4], "area_angstrom2": 91.1, "formula": "B72Ge101Ta63", "electron_barrier_eV": 0.46, "hole_barrier_eV": 0.19, "interface_energy_J_per_m2": 1.89, "rough_electron_barriers_at_the_semiconductors_upper_and_lower_faces_from_the_field_in_its_middle_eV": [0.37, 0.56], "depth_of_the_deepest_atom_whose_bonding_differs_from_the_bulks_angstrom": 6.0, "k_mesh": [4, 4, 1], "largest_force_eV_per_angstrom": 0.098, "relaxation_settled": true, "thickest_mixed_layer_angstrom": 0.0, "contact_atoms": 135, "contact_atoms_over_3.6_angstrom_from_the_semiconductors": 98, "structure_from_the_learned_potential": {"lattice_angstrom": [[8.027, 5.676, 0.0], [-8.027, 5.676, 0.0], [3.664, 0.224, 40.697]], "species": ["Ta", "Ta", "Ta", "Ta", "Ta", "Ta", "Ta", "Ta", "Ta", "B", "B", "B", "B", "B", "B", "B", "B", "B", "B", "B", "B", "B", "B", "B", "B", "B", "B", "Ta", "Ta", "Ta", "Ta", "Ta", "Ta", "Ta", "Ta", "Ta", "Ge", "Ge", "Ge", "Ge", "Ge", "Ge", "Ge", "Ge", "Ge", "Ge", "Ge", "Ge", "Ge", "Ge", "Ge", "Ge", "Ge", "Ge", "Ge", "Ge", "Ge", "Ge", "Ge", "Ge", "Ge", "Ge", "Ge", "Ge", "Ge", "Ge", "Ge", "Ge", "Ge", "Ge", "Ge", "Ge", "Ge", "Ge", "Ge", "Ge", "Ge", "Ge", "Ge", "Ge", "Ge", "Ge", "Ge", "Ge", "Ge", "Ge", "Ge", "Ge", "Ge", "Ge", "Ge", "Ge", "Ge", "Ge", "Ge", "Ge", "Ge", "Ge", "Ge", "Ge", "Ge", "Ge", "Ge", "Ge", "Ge", "Ge", "Ge", "Ge", "Ge", "Ge", "Ge", "Ge", "Ge", "Ge", "Ge", "Ge", "Ge", "Ge", "Ge", "Ge", "Ge", "Ge", "Ge", "Ge", "Ge", "Ge", "Ge", "Ge", "Ge", "Ge", "Ge", "Ge", "Ge", "Ge", "Ge", "Ge", "Ge", "Ta", "Ta", "Ta", "Ta", "Ta", "Ta", "Ta", "Ta", "Ta", "B", "B", "B", "B", "B", "B", "B", "B", "B", "B", "B", "B", "B", "B", "B", "B", "B", "B", "Ta", "Ta", "Ta", "Ta", "Ta", "Ta", "Ta", "Ta", "Ta", "Ta", "Ta", "Ta", "Ta", "Ta", "Ta", "Ta", "Ta", "Ta", "B", "B", "B", "B", "B", "B", "B", "B", "B", "B", "B", "B", "B", "B", "B", "B", "B", "B", "Ta", "Ta", "Ta", "Ta", "Ta", "Ta", "Ta", "Ta", "Ta", "B", "B", "B", "B", "B", "B", "B", "B", "B", "B", "B", "B", "B", "B", "B", "B", "B", "B", "Ta", "Ta", "Ta", "Ta", "Ta", "Ta", "Ta", "Ta", "Ta"], "cartesian_positions_angstrom": [[5.376, 6.165, -15.171], [3.593, 8.689, -15.157], [0.917, 6.79, -15.173], [-1.767, 4.896, -15.147], [0.022, 2.374, -15.149], [-6.225, 5.539, -15.144], [2.701, 4.264, -15.167], [-0.872, 9.321, -15.162], [-3.551, 7.422, -15.149], [-2.214, 2.687, -14.382], [3.15, 6.48, -14.435], [0.478, 4.582, -14.395], [7.594, 5.846, -14.392], [1.362, 9.003, -14.415], [-3.996, 5.218, -14.371], [-1.319, 7.106, -14.411], [4.936, 3.959, -14.408], [2.249, 2.061, -14.366], [-1.327, 1.425, -13.425], [2.254, 7.739, -13.454], [-0.414, 5.842, -13.457], [-3.1, 3.954, -13.404], [4.045, 5.217, -13.467], [0.457, 10.262, -13.429], [-4.894, 6.476, -13.403], [-2.197, 8.378, -13.434], [1.369, 3.324, -13.407], [-0.861, 3.609, -12.614], [4.455, 7.388, -12.6], [1.864, 5.545, -12.634], [-5.346, 4.254, -12.61], [-2.644, 6.18, -12.592], [0.031, 8.044, -12.659], [6.242, 4.924, -12.585], [0.87, 1.112, -12.552], [3.613, 3.029, -12.601], [-4.905, 6.571, -10.963], [-2.195, 8.419, -10.995], [-3.106, 3.876, -11.104], [0.435, 10.141, -11.081], [-0.334, 5.82, -11.189], [2.227, 7.708, -10.857], [4.023, 5.19, -10.779], [1.41, 3.395, -11.014], [-1.469, 1.544, -10.775], [-0.121, 4.146, -7.901], [-3.024, 5.798, -9.474], [-0.563, 6.38, -8.874], [6.064, 2.947, -8.213], [0.12, 10.073, -8.187], [3.986, 4.386, -8.23], [1.957, 8.375, -8.244], [-2.024, 2.603, -8.17], [-4.005, 4.087, -7.934], [0.829, 0.968, -9.586], [1.962, 2.88, -8.136], [2.007, 7.095, -6.02], [-2.007, 7.095, -6.02], [6.02, 7.095, -6.02], [-6.02, 7.095, -6.02], [-4.013, 5.676, -6.02], [0.0, 0.0, -6.02], [0.0, 5.676, -6.02], [4.013, 5.676, -6.02], [-4.013, 4.257, -4.013], [0.0, 9.932, -4.013], [0.0, 4.257, -4.013], [4.013, 4.257, -4.013], [-2.007, 8.514, -4.013], [2.007, 2.838, -4.013], [2.007, 8.514, -4.013], [-2.007, 2.838, -4.013], [-2.007, 7.095, -2.007], [-6.02, 7.095, -2.007], [2.007, 7.095, -2.007], [6.02, 7.095, -2.007], [-8.027, 5.676, -2.007], [4.013, 5.676, -2.007], [-4.013, 5.676, -2.007], [0.0, 5.676, -2.007], [0.0, 9.932, 0.0], [4.013, 4.257, 0.0], [-4.013, 4.257, 0.0], [0.0, 4.257, 0.0], [2.007, 2.838, 0.0], [-2.007, 2.838, 0.0], [-2.007, 8.514, 0.0], [2.007, 8.514, 0.0], [-6.02, 7.095, 2.007], [6.02, 7.095, 2.007], [-2.007, 7.095, 2.007], [2.007, 7.095, 2.007], [4.013, 5.676, 2.007], [0.0, 5.676, 2.007], [-8.027, 5.676, 2.007], [-4.013, 5.676, 2.007], [4.013, 4.257, 4.013], [0.0, 4.257, 4.013], [0.0, 9.932, 4.013], [-4.013, 4.257, 4.013], [-2.007, 2.838, 4.013], [2.007, 8.514, 4.013], [2.007, 2.838, 4.013], [-2.007, 8.514, 4.013], [6.02, 7.095, 6.02], [2.007, 7.095, 6.02], [-6.02, 7.095, 6.02], [-2.007, 7.095, 6.02], [0.0, 5.676, 6.02], [-4.013, 5.676, 6.02], [4.013, 5.676, 6.02], [0.0, 0.0, 6.02], [0.068, 4.17, 7.952], [1.933, 8.599, 7.951], [-4.024, 4.224, 7.986], [-2.001, 2.871, 7.983], [-0.067, 9.976, 8.056], [2.07, 2.792, 8.056], [4.016, 4.285, 8.115], [-2.012, 8.48, 8.117], [1.862, 7.273, 9.967], [0.136, 5.494, 9.968], [-2.036, 1.552, 10.023], [-3.99, 5.537, 10.03], [3.906, 5.918, 10.044], [-1.907, 6.854, 10.053], [-0.065, 0.076, 10.066], [-5.962, 7.014, 10.065], [1.575, 8.432, 12.3], [0.439, 4.336, 12.296], [-2.078, 2.308, 12.426], [-3.928, 4.78, 12.43], [5.02, 3.545, 12.461], [3.293, 5.974, 12.54], [-1.274, 6.788, 12.543], [2.302, 1.705, 12.538], [-0.283, 11.062, 12.538], [-1.681, 4.506, 14.104], [3.697, 8.265, 14.104], [-6.108, 5.1, 14.114], [0.097, 1.995, 14.114], [-0.722, 8.914, 14.122], [2.739, 3.858, 14.124], [1.009, 6.386, 14.122], [-3.484, 6.989, 14.138], [5.5, 5.78, 14.138], [5.021, 3.547, 14.88], [-1.227, 6.702, 14.959], [3.242, 6.069, 14.96], [1.466, 8.59, 14.966], [0.549, 4.18, 14.967], [7.713, 5.453, 14.972], [2.328, 1.642, 14.972], [-3.896, 4.802, 14.976], [-2.116, 2.292, 14.976], [-2.114, 7.966, 15.89], [4.129, 4.805, 15.891], [-0.338, 5.442, 15.914], [2.353, 7.329, 15.914], [-3.006, 3.547, 15.92], [-4.798, 6.061, 15.922], [-1.213, 1.033, 15.922], [0.573, 9.857, 15.927], [1.442, 2.914, 15.928], [3.682, 2.602, 16.669], [6.36, 4.492, 16.669], [0.119, 7.646, 16.684], [1.008, 0.709, 16.686], [1.897, 5.124, 16.685], [-2.561, 5.755, 16.686], [4.577, 7.015, 16.686], [-5.232, 3.857, 16.689], [-0.78, 3.237, 16.689], [2.347, 7.331, 18.527], [-0.33, 5.442, 18.527], [-3.004, 3.549, 18.53], [0.563, 9.855, 18.524], [-2.114, 7.965, 18.517], [-4.788, 6.072, 18.525], [-1.221, 1.026, 18.525], [4.131, 4.808, 18.517], [1.454, 2.919, 18.524], [1.901, 5.125, 19.246], [-0.775, 3.234, 19.248], [4.576, 7.015, 19.246], [0.115, 7.648, 19.246], [-2.559, 5.758, 19.247], [-5.235, 3.864, 19.247], [6.359, 4.494, 19.242], [3.684, 2.603, 19.243], [1.009, 0.711, 19.246], [1.008, 6.385, 20.216], [-1.667, 4.495, 20.217], [3.684, 8.277, 20.216], [-0.777, 8.907, 20.213], [-3.45, 7.018, 20.214], [-6.126, 5.124, 20.215], [5.466, 5.753, 20.213], [2.793, 3.863, 20.213], [0.117, 1.972, 20.215], [-1.221, 6.702, 21.113], [-3.895, 4.81, 21.112], [1.454, 8.592, 21.112], [5.022, 3.547, 21.11], [2.348, 1.657, 21.112], [7.698, 5.439, 21.11], [3.238, 6.069, 21.112], [0.564, 4.18, 21.113], [-2.112, 2.287, 21.112], [1.007, 6.384, 22.012], [-1.666, 4.495, 22.012], [3.683, 8.277, 22.01], [-0.776, 8.906, 22.009], [-3.45, 7.017, 22.011], [-6.126, 5.124, 22.009], [5.466, 5.753, 22.008], [2.792, 3.862, 22.01], [0.118, 1.972, 22.009], [0.116, 7.645, 22.982], [-2.558, 5.756, 22.983], [-5.234, 3.862, 22.979], [6.359, 4.492, 22.978], [3.685, 2.602, 22.982], [1.01, 0.71, 22.977], [4.575, 7.015, 22.978], [1.9, 5.124, 22.983], [-0.774, 3.234, 22.981], [-0.331, 5.441, 23.706], [-3.004, 3.55, 23.699], [2.346, 7.331, 23.7], [-2.112, 7.962, 23.702], [-4.788, 6.071, 23.699], [0.563, 9.852, 23.695], [4.13, 4.806, 23.7], [1.456, 2.918, 23.701], [-1.219, 1.025, 23.693]]}, "structure_relaxed_in_r2scan": {"lattice_angstrom": [[8.027, 5.676, 0.0], [-8.027, 5.676, 0.0], [3.419, 0.321, 40.643]], "species": ["Ta", "Ta", "Ta", "Ta", "Ta", "Ta", "Ta", "Ta", "Ta", "B", "B", "B", "B", "B", "B", "B", "B", "B", "B", "B", "B", "B", "B", "B", "B", "B", "B", "Ta", "Ta", "Ta", "Ta", "Ta", "Ta", "Ta", "Ta", "Ta", "Ge", "Ge", "Ge", "Ge", "Ge", "Ge", "Ge", "Ge", "Ge", "Ge", "Ge", "Ge", "Ge", "Ge", "Ge", "Ge", "Ge", "Ge", "Ge", "Ge", "Ge", "Ge", "Ge", "Ge", "Ge", "Ge", "Ge", "Ge", "Ge", "Ge", "Ge", "Ge", "Ge", "Ge", "Ge", "Ge", "Ge", "Ge", "Ge", "Ge", "Ge", "Ge", "Ge", "Ge", "Ge", "Ge", "Ge", "Ge", "Ge", "Ge", "Ge", "Ge", "Ge", "Ge", "Ge", "Ge", "Ge", "Ge", "Ge", "Ge", "Ge", "Ge", "Ge", "Ge", "Ge", "Ge", "Ge", "Ge", "Ge", "Ge", "Ge", "Ge", "Ge", "Ge", "Ge", "Ge", "Ge", "Ge", "Ge", "Ge", "Ge", "Ge", "Ge", "Ge", "Ge", "Ge", "Ge", "Ge", "Ge", "Ge", "Ge", "Ge", "Ge", "Ge", "Ge", "Ge", "Ge", "Ge", "Ge", "Ge", "Ge", "Ta", "Ta", "Ta", "Ta", "Ta", "Ta", "Ta", "Ta", "Ta", "B", "B", "B", "B", "B", "B", "B", "B", "B", "B", "B", "B", "B", "B", "B", "B", "B", "B", "Ta", "Ta", "Ta", "Ta", "Ta", "Ta", "Ta", "Ta", "Ta", "Ta", "Ta", "Ta", "Ta", "Ta", "Ta", "Ta", "Ta", "Ta", "B", "B", "B", "B", "B", "B", "B", "B", "B", "B", "B", "B", "B", "B", "B", "B", "B", "B", "Ta", "Ta", "Ta", "Ta", "Ta", "Ta", "Ta", "Ta", "Ta", "B", "B", "B", "B", "B", "B", "B", "B", "B", "B", "B", "B", "B", "B", "B", "B", "B", "B", "Ta", "Ta", "Ta", "Ta", "Ta", "Ta", "Ta", "Ta", "Ta"], "cartesian_positions_angstrom": [[5.632, 6.043, -15.121], [3.854, 8.56, -15.085], [1.175, 6.663, -15.117], [-1.511, 4.766, -15.082], [0.27, 2.251, -15.094], [-5.965, 5.404, -15.097], [2.953, 4.142, -15.127], [-0.611, 9.19, -15.129], [-3.293, 7.292, -15.108], [-1.958, 2.554, -14.306], [3.406, 6.351, -14.362], [0.73, 4.461, -14.34], [7.852, 5.72, -14.336], [1.623, 8.869, -14.346], [-3.736, 5.098, -14.298], [-1.064, 6.981, -14.353], [5.187, 3.832, -14.38], [2.5, 1.934, -14.334], [-1.064, 1.296, -13.328], [2.523, 7.605, -13.382], [-0.155, 5.718, -13.397], [-2.841, 3.823, -13.344], [4.292, 5.091, -13.436], [0.704, 10.131, -13.398], [-4.641, 6.354, -13.364], [-1.95, 8.255, -13.418], [1.619, 3.2, -13.382], [-0.595, 3.492, -12.533], [4.746, 7.243, -12.464], [2.127, 5.416, -12.549], [-5.097, 4.127, -12.504], [-2.389, 6.088, -12.499], [0.273, 7.929, -12.591], [6.472, 4.774, -12.583], [1.142, 0.969, -12.499], [3.842, 2.919, -12.576], [-4.697, 6.45, -10.957], [-2.022, 8.318, -10.938], [-2.859, 3.876, -10.99], [0.612, 10.097, -11.018], [-0.086, 5.668, -11.064], [2.442, 7.596, -10.813], [4.352, 5.127, -10.7], [1.633, 3.226, -10.952], [-1.97, 1.674, -9.988], [-0.007, 4.152, -7.867], [-2.742, 6.001, -9.417], [-0.136, 6.383, -8.808], [6.012, 2.853, -8.219], [0.079, 10.017, -8.21], [3.995, 4.332, -8.203], [1.916, 8.318, -8.248], [-2.135, 2.942, -7.881], [-4.129, 4.301, -8.045], [0.478, 1.008, -9.715], [1.974, 2.782, -8.194], [2.007, 7.095, -6.02], [-2.007, 7.095, -6.02], [6.02, 7.095, -6.02], [-6.02, 7.095, -6.02], [-4.013, 5.676, -6.02], [0.0, 0.0, -6.02], [0.0, 5.676, -6.02], [4.013, 5.676, -6.02], [-4.013, 4.257, -4.013], [0.0, 9.932, -4.013], [0.0, 4.257, -4.013], [4.013, 4.257, -4.013], [-2.007, 8.514, -4.013], [2.007, 2.838, -4.013], [2.007, 8.514, -4.013], [-2.007, 2.838, -4.013], [-2.007, 7.095, -2.007], [-6.02, 7.095, -2.007], [2.007, 7.095, -2.007], [6.02, 7.095, -2.007], [-8.027, 5.676, -2.007], [4.013, 5.676, -2.007], [-4.013, 5.676, -2.007], [0.0, 5.676, -2.007], [0.0, 9.932, 0.0], [4.013, 4.257, 0.0], [-4.013, 4.257, 0.0], [0.0, 4.257, 0.0], [2.007, 2.838, 0.0], [-2.007, 2.838, 0.0], [-2.007, 8.514, 0.0], [2.007, 8.514, 0.0], [-6.02, 7.095, 2.007], [6.02, 7.095, 2.007], [-2.007, 7.095, 2.007], [2.007, 7.095, 2.007], [4.013, 5.676, 2.007], [0.0, 5.676, 2.007], [-8.027, 5.676, 2.007], [-4.013, 5.676, 2.007], [4.013, 4.257, 4.013], [0.0, 4.257, 4.013], [0.0, 9.932, 4.013], [-4.013, 4.257, 4.013], [-2.007, 2.838, 4.013], [2.007, 8.514, 4.013], [2.007, 2.838, 4.013], [-2.007, 8.514, 4.013], [6.02, 7.095, 6.02], [2.007, 7.095, 6.02], [-6.02, 7.095, 6.02], [-2.007, 7.095, 6.02], [0.0, 5.676, 6.02], [-4.013, 5.676, 6.02], [4.013, 5.676, 6.02], [0.0, 0.0, 6.02], [0.074, 4.165, 7.939], [1.936, 8.618, 7.929], [-4.014, 4.217, 7.972], [-1.994, 2.874, 7.977], [-0.075, 9.971, 8.04], [2.076, 2.794, 8.05], [4.011, 4.29, 8.102], [-2.02, 8.49, 8.092], [1.857, 7.278, 9.911], [0.132, 5.53, 9.909], [-2.052, 1.552, 10.007], [-3.96, 5.526, 10.007], [3.891, 5.922, 9.995], [-1.909, 6.886, 10.003], [-0.069, 0.089, 10.023], [-5.947, 6.981, 10.027], [1.58, 8.369, 12.248], [0.456, 4.358, 12.209], [-2.067, 2.289, 12.394], [-3.918, 4.744, 12.387], [5.066, 3.448, 12.189], [3.369, 5.831, 12.438], [-1.305, 6.824, 12.456], [2.313, 1.748, 12.457], [-0.288, 10.971, 12.451], [-1.662, 4.458, 14.05], [3.698, 8.241, 14.047], [-6.098, 5.085, 14.086], [0.11, 1.948, 14.09], [-0.725, 8.882, 14.088], [2.764, 3.824, 14.095], [1.024, 6.354, 14.065], [-3.473, 6.971, 14.107], [5.509, 5.733, 14.11], [5.031, 3.517, 14.909], [-1.212, 6.663, 14.941], [3.25, 6.044, 14.947], [1.475, 8.569, 14.94], [0.566, 4.136, 14.94], [7.723, 5.422, 14.965], [2.343, 1.608, 14.968], [-3.881, 4.772, 14.95], [-2.111, 2.253, 14.954], [-2.101, 7.933, 15.865], [4.139, 4.772, 15.871], [-0.32, 5.404, 15.866], [2.36, 7.302, 15.872], [-2.995, 3.514, 15.878], [-4.78, 6.03, 15.898], [-1.208, 0.998, 15.899], [0.583, 9.823, 15.896], [1.456, 2.881, 15.901], [3.692, 2.566, 16.662], [6.373, 4.462, 16.661], [0.132, 7.613, 16.657], [1.02, 0.676, 16.675], [1.907, 5.092, 16.66], [-2.546, 5.721, 16.663], [4.586, 6.984, 16.666], [-5.218, 3.825, 16.662], [-0.771, 3.204, 16.663], [2.357, 7.297, 18.504], [-0.318, 5.408, 18.503], [-2.993, 3.517, 18.506], [0.574, 9.82, 18.501], [-2.104, 7.929, 18.496], [-4.776, 6.04, 18.504], [-1.21, 0.992, 18.502], [4.141, 4.778, 18.497], [1.466, 2.886, 18.502], [1.912, 5.093, 19.236], [-0.765, 3.201, 19.234], [4.587, 6.984, 19.239], [0.127, 7.613, 19.233], [-2.546, 5.724, 19.237], [-5.223, 3.83, 19.234], [6.37, 4.46, 19.233], [3.694, 2.571, 19.234], [1.02, 0.678, 19.234], [1.018, 6.353, 20.196], [-1.654, 4.462, 20.198], [3.695, 8.245, 20.196], [-0.766, 8.874, 20.193], [-3.438, 6.986, 20.194], [-6.115, 5.092, 20.195], [5.477, 5.721, 20.195], [2.802, 3.832, 20.194], [0.129, 1.94, 20.195], [-1.211, 6.672, 21.102], [-3.883, 4.777, 21.1], [1.465, 8.562, 21.099], [5.031, 3.513, 21.098], [2.359, 1.624, 21.103], [7.704, 5.404, 21.099], [3.248, 6.038, 21.102], [0.574, 4.149, 21.102], [-2.099, 2.252, 21.101], [1.016, 6.351, 22.008], [-1.653, 4.462, 22.007], [3.698, 8.245, 22.004], [-0.768, 8.874, 22.003], [-3.439, 6.985, 22.006], [-6.113, 5.093, 22.002], [5.477, 5.721, 22.004], [2.801, 3.832, 22.006], [0.132, 1.943, 22.004], [0.126, 7.613, 22.966], [-2.548, 5.722, 22.966], [-5.221, 3.829, 22.961], [6.369, 4.461, 22.961], [3.693, 2.572, 22.965], [1.021, 0.68, 22.96], [4.588, 6.982, 22.965], [1.91, 5.092, 22.965], [-0.762, 3.201, 22.967], [-0.32, 5.406, 23.709], [-2.987, 3.517, 23.704], [2.356, 7.298, 23.7], [-2.106, 7.926, 23.703], [-4.774, 6.039, 23.702], [0.572, 9.824, 23.694], [4.135, 4.771, 23.707], [1.466, 2.889, 23.71], [-1.208, 0.992, 23.695]]}}, {"contact_face": "(001)", "contact_strains_percent": [3.0, -4.5], "area_angstrom2": 91.1, "formula": "B72Ge116Ta63", "electron_barrier_eV": 0.48, "hole_barrier_eV": 0.17, "interface_energy_J_per_m2": 1.36, "k_mesh": [4, 2, 1], "largest_force_eV_per_angstrom": 0.154, "relaxation_settled": true, "thickest_mixed_layer_angstrom": 0.0, "contact_atoms": 135, "contact_atoms_over_3.6_angstrom_from_the_semiconductors": 98, "structure_from_the_learned_potential": {"lattice_angstrom": [[4.013, 5.676, 0.0], [-12.04, 5.676, 0.0], [3.373, 0.847, 44.756]], "species": ["Ta", "Ta", "Ta", "Ta", "Ta", "Ta", "Ta", "Ta", "Ta", "B", "B", "B", "B", "B", "B", "B", "B", "B", "B", "B", "B", "B", "B", "B", "B", "B", "B", "Ta", "Ta", "Ta", "Ta", "Ta", "Ta", "Ta", "Ta", "Ta", "Ge", "Ge", "Ge", "Ge", "Ge", "Ge", "Ge", "Ge", "Ge", "Ge", "Ge", "Ge", "Ge", "Ge", "Ge", "Ge", "Ge", "Ge", "Ge", "Ge", "Ge", "Ge", "Ge", "Ge", "Ge", "Ge", "Ge", "Ge", "Ge", "Ge", "Ge", "Ge", "Ge", "Ge", "Ge", "Ge", "Ge", "Ge", "Ge", "Ge", "Ge", "Ge", "Ge", "Ge", "Ge", "Ge", "Ge", "Ge", "Ge", "Ge", "Ge", "Ge", "Ge", "Ge", "Ge", "Ge", "Ge", "Ge", "Ge", "Ge", "Ge", "Ge", "Ge", "Ge", "Ge", "Ge", "Ge", "Ge", "Ge", "Ge", "Ge", "Ge", "Ge", "Ge", "Ge", "Ge", "Ge", "Ge", "Ge", "Ge", "Ge", "Ge", "Ge", "Ge", "Ge", "Ge", "Ge", "Ge", "Ge", "Ge", "Ge", "Ge", "Ge", "Ge", "Ge", "Ge", "Ge", "Ge", "Ge", "Ge", "Ge", "Ge", "Ge", "Ge", "Ge", "Ge", "Ge", "Ge", "Ge", "Ge", "Ge", "Ge", "Ge", "Ge", "Ge", "Ge", "Ta", "Ta", "Ta", "Ta", "Ta", "Ta", "Ta", "Ta", "Ta", "B", "B", "B", "B", "B", "B", "B", "B", "B", "B", "B", "B", "B", "B", "B", "B", "B", "B", "Ta", "Ta", "Ta", "Ta", "Ta", "Ta", "Ta", "Ta", "Ta", "Ta", "Ta", "Ta", "Ta", "Ta", "Ta", "Ta", "Ta", "Ta", "B", "B", "B", "B", "B", "B", "B", "B", "B", "B", "B", "B", "B", "B", "B", "B", "B", "B", "Ta", "Ta", "Ta", "Ta", "Ta", "Ta", "Ta", "Ta", "Ta", "B", "B", "B", "B", "B", "B", "B", "B", "B", "B", "B", "B", "B", "B", "B", "B", "B", "B", "Ta", "Ta", "Ta", "Ta", "Ta", "Ta", "Ta", "Ta", "Ta"], "cartesian_positions_angstrom": [[-5.036, 9.334, -16.96], [-5.923, 3.016, -16.944], [-2.804, 2.394, -16.94], [-8.595, 6.815, -16.94], [0.326, 1.767, -16.941], [-2.366, 5.528, -16.935], [-5.486, 6.16, -16.933], [-8.158, 9.968, -16.925], [0.766, 4.904, -16.918], [-6.818, 8.08, -16.198], [-0.578, 6.797, -16.192], [-3.695, 7.419, -16.186], [-7.268, 4.902, -16.179], [-10.382, 5.564, -16.174], [2.553, 6.171, -16.17], [-1.028, 3.647, -16.153], [-4.149, 4.272, -16.139], [-9.93, 8.701, -16.123], [-3.494, 8.979, -15.23], [-1.24, 2.068, -15.232], [-6.572, 9.684, -15.21], [-0.808, 5.212, -15.208], [-10.14, 7.14, -15.205], [-3.935, 5.835, -15.202], [-4.355, 2.699, -15.183], [-7.035, 6.479, -15.176], [2.328, 4.591, -15.15], [-5.29, 7.774, -14.42], [0.996, 6.497, -14.407], [-8.814, 5.26, -14.384], [-2.113, 7.116, -14.381], [0.107, 0.222, -14.346], [-8.316, 8.414, -14.334], [0.511, 3.289, -14.327], [-5.743, 4.504, -14.328], [-2.587, 3.971, -14.297], [-4.052, 6.039, -12.972], [-10.034, 7.129, -12.772], [-0.726, 5.342, -12.745], [2.1, 4.608, -12.734], [-1.44, 2.106, -12.676], [-8.026, 4.318, -12.063], [-2.104, 8.438, -12.048], [-6.126, 8.389, -12.033], [-7.608, 10.338, -12.003], [-3.885, 3.858, -11.838], [-0.005, 5.663, -10.246], [-1.975, 1.459, -10.218], [-10.023, 7.146, -10.149], [-6.054, 7.027, -9.992], [-8.082, 5.654, -9.991], [-3.989, 5.641, -9.997], [-1.998, 7.101, -9.974], [0.025, 0.078, -9.861], [-0.007, 4.298, -8.118], [-1.992, 2.816, -8.099], [1.995, 2.852, -8.079], [-6.013, 8.49, -8.019], [-6.023, 2.854, -7.993], [-8.036, 4.247, -8.001], [-3.997, 4.234, -7.99], [-8.022, 9.898, -7.982], [-6.02, 7.095, -6.02], [-2.007, 7.095, -6.02], [-10.033, 7.095, -6.02], [-2.007, 1.419, -6.02], [-8.027, 5.676, -6.02], [-4.013, 5.676, -6.02], [0.0, 0.0, -6.02], [0.0, 5.676, -6.02], [-8.027, 4.257, -4.013], [-4.013, 4.257, -4.013], [-8.027, 9.932, -4.013], [0.0, 4.257, -4.013], [-6.02, 8.514, -4.013], [-6.02, 2.838, -4.013], [2.007, 2.838, -4.013], [-2.007, 2.838, -4.013], [-6.02, 7.095, -2.007], [-2.007, 7.095, -2.007], [-10.033, 7.095, -2.007], [-2.007, 1.419, -2.007], [-8.027, 5.676, -2.007], [-4.013, 5.676, -2.007], [0.0, 0.0, -2.007], [0.0, 5.676, -2.007], [-8.027, 4.257, 0.0], [-4.013, 4.257, 0.0], [-8.027, 9.932, 0.0], [0.0, 4.257, 0.0], [-6.02, 8.514, 0.0], [-6.02, 2.838, 0.0], [2.007, 2.838, 0.0], [-2.007, 2.838, 0.0], [-6.02, 7.095, 2.007], [-2.007, 7.095, 2.007], [-10.033, 7.095, 2.007], [-2.007, 1.419, 2.007], [-8.027, 5.676, 2.007], [-4.013, 5.676, 2.007], [0.0, 0.0, 2.007], [0.0, 5.676, 2.007], [-8.027, 4.257, 4.013], [-4.013, 4.257, 4.013], [-8.027, 9.932, 4.013], [0.0, 4.257, 4.013], [-6.02, 8.514, 4.013], [-6.02, 2.838, 4.013], [2.007, 2.838, 4.013], [-2.007, 2.838, 4.013], [-6.02, 7.095, 6.02], [-2.007, 7.095, 6.02], [-10.033, 7.095, 6.02], [-2.007, 1.419, 6.02], [-8.027, 5.676, 6.02], [-4.013, 5.676, 6.02], [0.0, 0.0, 6.02], [0.0, 5.676, 6.02], [-8.024, 9.93, 8.026], [0.002, 4.253, 8.025], [-4.022, 4.263, 8.023], [2.011, 2.832, 8.022], [-6.026, 2.841, 8.027], [-2.014, 2.841, 8.027], [-8.03, 4.273, 8.076], [-6.02, 8.498, 8.076], [-10.021, 7.06, 10.004], [-4.026, 5.71, 10.007], [4.0, 5.676, 10.027], [-1.997, 7.096, 10.029], [0.006, 5.658, 10.042], [-2.019, 1.432, 10.041], [-8.014, 5.642, 10.153], [-6.034, 7.127, 10.152], [-6.045, 2.896, 11.995], [-8.004, 9.88, 11.995], [-10.008, 8.439, 12.033], [0.01, 4.22, 12.044], [-4.037, 4.331, 12.036], [-2.027, 2.859, 12.05], [-6.011, 8.45, 12.301], [-8.041, 4.326, 12.307], [-4.178, 6.171, 13.844], [-9.852, 6.6, 13.842], [-0.058, 5.62, 14.069], [-1.927, 7.238, 14.061], [-8.094, 11.212, 14.064], [-1.956, 1.455, 14.075], [-7.371, 4.72, 14.835], [-6.655, 8.046, 14.831], [-3.986, 3.985, 14.992], [2.001, 3.107, 14.994], [-8.579, 6.715, 16.302], [-5.447, 6.057, 16.303], [-2.283, 5.521, 16.344], [0.298, 1.576, 16.351], [-5.92, 2.917, 16.398], [-8.106, 9.855, 16.399], [0.753, 4.828, 16.447], [-5.007, 9.222, 16.45], [-2.735, 2.273, 16.454], [-3.681, 7.338, 17.202], [-10.342, 5.431, 17.203], [-0.991, 3.548, 17.211], [-4.096, 4.197, 17.225], [-9.928, 8.574, 17.227], [-7.216, 4.82, 17.24], [-6.811, 7.95, 17.241], [-0.527, 6.74, 17.256], [2.558, 6.031, 17.259], [-3.887, 5.763, 18.154], [-10.137, 7.008, 18.157], [-7.013, 6.385, 18.157], [2.352, 4.479, 18.211], [-4.337, 2.618, 18.212], [-3.441, 8.914, 18.219], [-6.571, 9.532, 18.22], [-0.775, 5.14, 18.227], [-1.21, 1.957, 18.232], [-5.234, 7.639, 18.958], [-8.362, 8.265, 18.96], [-5.663, 4.507, 18.959], [-8.79, 5.133, 18.959], [0.564, 3.22, 18.965], [-2.548, 3.878, 18.965], [-2.115, 7.023, 18.968], [-11.909, 5.749, 18.97], [1.014, 6.386, 18.998], [-3.889, 5.76, 20.79], [-3.445, 8.913, 20.784], [-6.566, 9.539, 20.785], [2.353, 4.49, 20.792], [-0.768, 5.128, 20.793], [-7.012, 6.388, 20.792], [-10.134, 7.016, 20.791], [-1.214, 1.972, 20.793], [-4.336, 2.61, 20.791], [-5.675, 4.498, 21.527], [-5.229, 7.651, 21.527], [-8.35, 8.278, 21.528], [0.568, 3.233, 21.533], [-2.552, 3.866, 21.531], [-8.796, 5.125, 21.528], [-11.918, 5.754, 21.533], [1.014, 6.388, 21.536], [-2.107, 7.022, 21.531], [-5.451, 6.073, 22.497], [-5.006, 9.226, 22.496], [-8.126, 9.854, 22.499], [0.792, 4.808, 22.502], [-2.331, 5.442, 22.5], [-8.573, 6.702, 22.499], [0.347, 1.655, 22.502], [-2.776, 2.288, 22.502], [-5.898, 2.92, 22.497], [-6.788, 7.966, 23.392], [-10.355, 5.442, 23.393], [2.577, 6.071, 23.395], [-0.546, 6.704, 23.394], [-3.667, 7.336, 23.391], [-9.909, 8.594, 23.395], [-0.991, 3.549, 23.396], [-4.113, 4.182, 23.393], [-7.235, 4.813, 23.391], [-5.452, 6.075, 24.284], [-5.006, 9.228, 24.286], [-8.126, 9.857, 24.289], [0.791, 4.81, 24.289], [-2.331, 5.442, 24.286], [-8.574, 6.705, 24.288], [0.346, 1.657, 24.29], [-2.776, 2.288, 24.289], [-5.899, 2.92, 24.285], [-5.228, 7.652, 25.255], [-8.795, 5.129, 25.258], [-11.917, 5.757, 25.261], [1.014, 6.386, 25.26], [-2.109, 7.019, 25.256], [-8.349, 8.282, 25.259], [0.568, 3.232, 25.259], [-2.555, 3.863, 25.256], [-5.675, 4.496, 25.253], [-7.011, 6.393, 25.991], [-6.563, 9.545, 25.995], [2.353, 4.496, 25.992], [-0.772, 5.125, 25.993], [-3.892, 5.758, 25.991], [-10.133, 7.018, 25.997], [-1.215, 1.971, 25.998], [-4.338, 2.6, 25.994], [-3.444, 8.914, 25.995]]}, "structure_relaxed_in_r2scan": {"lattice_angstrom": [[4.013, 5.676, 0.0], [-12.04, 5.676, 0.0], [3.397, 0.891, 44.695]], "species": ["Ta", "Ta", "Ta", "Ta", "Ta", "Ta", "Ta", "Ta", "Ta", "B", "B", "B", "B", "B", "B", "B", "B", "B", "B", "B", "B", "B", "B", "B", "B", "B", "B", "Ta", "Ta", "Ta", "Ta", "Ta", "Ta", "Ta", "Ta", "Ta", "Ge", "Ge", "Ge", "Ge", "Ge", "Ge", "Ge", "Ge", "Ge", "Ge", "Ge", "Ge", "Ge", "Ge", "Ge", "Ge", "Ge", "Ge", "Ge", "Ge", "Ge", "Ge", "Ge", "Ge", "Ge", "Ge", "Ge", "Ge", "Ge", "Ge", "Ge", "Ge", "Ge", "Ge", "Ge", "Ge", "Ge", "Ge", "Ge", "Ge", "Ge", "Ge", "Ge", "Ge", "Ge", "Ge", "Ge", "Ge", "Ge", "Ge", "Ge", "Ge", "Ge", "Ge", "Ge", "Ge", "Ge", "Ge", "Ge", "Ge", "Ge", "Ge", "Ge", "Ge", "Ge", "Ge", "Ge", "Ge", "Ge", "Ge", "Ge", "Ge", "Ge", "Ge", "Ge", "Ge", "Ge", "Ge", "Ge", "Ge", "Ge", "Ge", "Ge", "Ge", "Ge", "Ge", "Ge", "Ge", "Ge", "Ge", "Ge", "Ge", "Ge", "Ge", "Ge", "Ge", "Ge", "Ge", "Ge", "Ge", "Ge", "Ge", "Ge", "Ge", "Ge", "Ge", "Ge", "Ge", "Ge", "Ge", "Ge", "Ge", "Ge", "Ge", "Ge", "Ge", "Ta", "Ta", "Ta", "Ta", "Ta", "Ta", "Ta", "Ta", "Ta", "B", "B", "B", "B", "B", "B", "B", "B", "B", "B", "B", "B", "B", "B", "B", "B", "B", "B", "Ta", "Ta", "Ta", "Ta", "Ta", "Ta", "Ta", "Ta", "Ta", "Ta", "Ta", "Ta", "Ta", "Ta", "Ta", "Ta", "Ta", "Ta", "B", "B", "B", "B", "B", "B", "B", "B", "B", "B", "B", "B", "B", "B", "B", "B", "B", "B", "Ta", "Ta", "Ta", "Ta", "Ta", "Ta", "Ta", "Ta", "Ta", "B", "B", "B", "B", "B", "B", "B", "B", "B", "B", "B", "B", "B", "B", "B", "B", "B", "B", "Ta", "Ta", "Ta", "Ta", "Ta", "Ta", "Ta", "Ta", "Ta"], "cartesian_positions_angstrom": [[-5.063, 9.286, -16.906], [-5.952, 2.969, -16.888], [-2.836, 2.345, -16.894], [-8.62, 6.757, -16.9], [0.3, 1.718, -16.902], [-2.393, 5.476, -16.894], [-5.519, 6.112, -16.888], [-8.181, 9.915, -16.89], [0.743, 4.856, -16.89], [-6.85, 8.03, -16.14], [-0.61, 6.753, -16.144], [-3.718, 7.372, -16.14], [-7.3, 4.852, -16.096], [-10.414, 5.515, -16.126], [2.528, 6.119, -16.13], [-1.052, 3.598, -16.124], [-4.181, 4.216, -16.073], [-9.954, 8.657, -16.087], [-3.526, 8.933, -15.164], [-1.27, 2.024, -15.188], [-6.606, 9.641, -15.151], [-0.833, 5.16, -15.176], [-10.169, 7.096, -15.184], [-3.962, 5.776, -15.153], [-4.384, 2.647, -15.115], [-7.073, 6.423, -15.125], [2.306, 4.545, -15.125], [-5.317, 7.701, -14.392], [0.963, 6.441, -14.374], [-8.865, 5.233, -14.3], [-2.142, 7.042, -14.306], [0.078, 0.198, -14.298], [-8.348, 8.357, -14.295], [0.482, 3.241, -14.285], [-5.777, 4.448, -14.236], [-2.592, 3.919, -14.231], [-4.112, 6.038, -12.859], [-10.045, 7.124, -12.657], [-0.768, 5.324, -12.65], [2.01, 4.521, -12.58], [-1.452, 2.031, -12.63], [-7.942, 4.345, -12.005], [-2.066, 8.413, -11.996], [-6.075, 8.387, -12.022], [-7.645, 10.275, -11.974], [-3.844, 3.826, -11.783], [-0.012, 5.674, -10.196], [-1.967, 1.45, -10.173], [-10.022, 7.097, -10.093], [-6.034, 7.079, -9.961], [-8.038, 5.667, -9.956], [-3.994, 5.674, -10.006], [-1.993, 7.109, -9.929], [0.021, 0.045, -9.844], [0.0, 4.292, -8.098], [-1.987, 2.825, -8.087], [1.994, 2.848, -8.065], [-6.001, 8.512, -7.991], [-6.014, 2.87, -7.976], [-8.023, 4.254, -7.986], [-3.989, 4.246, -8.002], [-8.025, 9.883, -7.964], [-6.02, 7.095, -6.02], [-2.007, 7.095, -6.02], [-10.033, 7.095, -6.02], [-2.007, 1.419, -6.02], [-8.027, 5.676, -6.02], [-4.013, 5.676, -6.02], [0.0, 0.0, -6.02], [0.0, 5.676, -6.02], [-8.027, 4.257, -4.013], [-4.013, 4.257, -4.013], [-8.027, 9.932, -4.013], [0.0, 4.257, -4.013], [-6.02, 8.514, -4.013], [-6.02, 2.838, -4.013], [2.007, 2.838, -4.013], [-2.007, 2.838, -4.013], [-6.02, 7.095, -2.007], [-2.007, 7.095, -2.007], [-10.033, 7.095, -2.007], [-2.007, 1.419, -2.007], [-8.027, 5.676, -2.007], [-4.013, 5.676, -2.007], [0.0, 0.0, -2.007], [0.0, 5.676, -2.007], [-8.027, 4.257, 0.0], [-4.013, 4.257, 0.0], [-8.027, 9.932, 0.0], [0.0, 4.257, 0.0], [-6.02, 8.514, 0.0], [-6.02, 2.838, 0.0], [2.007, 2.838, 0.0], [-2.007, 2.838, 0.0], [-6.02, 7.095, 2.007], [-2.007, 7.095, 2.007], [-10.033, 7.095, 2.007], [-2.007, 1.419, 2.007], [-8.027, 5.676, 2.007], [-4.013, 5.676, 2.007], [0.0, 0.0, 2.007], [0.0, 5.676, 2.007], [-8.027, 4.257, 4.013], [-4.013, 4.257, 4.013], [-8.027, 9.932, 4.013], [0.0, 4.257, 4.013], [-6.02, 8.514, 4.013], [-6.02, 2.838, 4.013], [2.007, 2.838, 4.013], [-2.007, 2.838, 4.013], [-6.02, 7.095, 6.02], [-2.007, 7.095, 6.02], [-10.033, 7.095, 6.02], [-2.007, 1.419, 6.02], [-8.027, 5.676, 6.02], [-4.013, 5.676, 6.02], [0.0, 0.0, 6.02], [0.0, 5.676, 6.02], [-8.014, 9.935, 8.022], [0.009, 4.246, 8.012], [-4.025, 4.259, 8.025], [2.021, 2.835, 8.025], [-6.029, 2.834, 8.022], [-2.014, 2.847, 8.012], [-8.027, 4.272, 8.075], [-6.016, 8.497, 8.075], [-10.013, 7.083, 10.024], [-4.027, 5.686, 10.024], [4.008, 5.711, 9.997], [-1.995, 7.058, 9.998], [0.018, 5.654, 10.008], [-2.02, 1.436, 10.007], [-8.013, 5.651, 10.144], [-6.028, 7.117, 10.144], [-6.028, 2.835, 11.95], [-8.01, 9.935, 11.95], [-10.008, 8.498, 12.046], [-0.0, 4.248, 12.014], [-4.029, 4.269, 12.045], [-2.002, 2.838, 12.013], [-6.036, 8.493, 12.235], [-8.003, 4.276, 12.236], [-4.248, 6.173, 13.797], [-9.788, 6.595, 13.798], [-0.094, 5.601, 14.056], [-1.988, 7.221, 14.025], [-8.034, 11.224, 14.026], [-1.909, 1.484, 14.058], [-7.396, 4.687, 14.721], [-6.638, 8.083, 14.721], [-3.964, 3.953, 14.87], [1.972, 3.14, 14.87], [-8.557, 6.704, 16.251], [-5.475, 6.063, 16.25], [-2.285, 5.535, 16.261], [0.293, 1.56, 16.262], [-5.922, 2.952, 16.332], [-8.109, 9.817, 16.333], [0.76, 4.807, 16.401], [-5.008, 9.219, 16.423], [-2.752, 2.288, 16.402], [-3.683, 7.341, 17.144], [-10.347, 5.425, 17.143], [-0.996, 3.546, 17.171], [-4.1, 4.208, 17.181], [-9.932, 8.56, 17.182], [-7.219, 4.826, 17.213], [-6.811, 7.942, 17.214], [-0.533, 6.739, 17.195], [2.554, 6.029, 17.195], [-3.889, 5.774, 18.098], [-10.143, 6.993, 18.096], [-7.014, 6.384, 18.141], [2.353, 4.473, 18.16], [-4.345, 2.617, 18.16], [-3.44, 8.91, 18.17], [-6.576, 9.531, 18.169], [-0.78, 5.139, 18.157], [-1.212, 1.951, 18.157], [-5.232, 7.639, 18.923], [-8.362, 8.259, 18.924], [-5.67, 4.508, 18.926], [-8.8, 5.131, 18.921], [0.558, 3.219, 18.922], [-2.55, 3.871, 18.921], [-2.114, 7.019, 18.922], [-11.914, 5.745, 18.918], [1.012, 6.383, 18.944], [-3.89, 5.758, 20.75], [-3.446, 8.913, 20.746], [-6.569, 9.529, 20.746], [2.347, 4.487, 20.744], [-0.774, 5.124, 20.751], [-7.015, 6.383, 20.756], [-10.14, 7.009, 20.748], [-1.218, 1.966, 20.752], [-4.338, 2.605, 20.746], [-5.674, 4.494, 21.497], [-5.229, 7.648, 21.499], [-8.355, 8.273, 21.495], [0.564, 3.231, 21.5], [-2.556, 3.86, 21.501], [-8.799, 5.121, 21.499], [-11.924, 5.75, 21.496], [1.01, 6.383, 21.502], [-2.108, 7.017, 21.496], [-5.451, 6.073, 22.462], [-5.006, 9.222, 22.461], [-8.13, 9.849, 22.458], [0.788, 4.806, 22.462], [-2.33, 5.436, 22.462], [-8.577, 6.698, 22.461], [0.34, 1.652, 22.461], [-2.78, 2.282, 22.465], [-5.899, 2.918, 22.459], [-6.793, 7.962, 23.363], [-10.36, 5.438, 23.361], [2.573, 6.064, 23.364], [-0.552, 6.698, 23.366], [-3.669, 7.332, 23.364], [-9.912, 8.586, 23.362], [-0.996, 3.543, 23.364], [-4.113, 4.177, 23.364], [-7.238, 4.81, 23.361], [-5.454, 6.07, 24.263], [-5.006, 9.224, 24.263], [-8.13, 9.854, 24.261], [0.786, 4.803, 24.265], [-2.332, 5.436, 24.267], [-8.577, 6.7, 24.265], [0.341, 1.653, 24.264], [-2.781, 2.283, 24.27], [-5.899, 2.916, 24.264], [-5.227, 7.643, 25.223], [-8.796, 5.125, 25.227], [-11.921, 5.753, 25.224], [1.008, 6.38, 25.231], [-2.11, 7.014, 25.228], [-8.351, 8.277, 25.224], [0.562, 3.228, 25.222], [-2.558, 3.858, 25.231], [-5.677, 4.491, 25.223], [-7.013, 6.392, 25.972], [-6.567, 9.542, 25.97], [2.351, 4.49, 25.97], [-0.775, 5.116, 25.981], [-3.892, 5.747, 25.974], [-10.138, 7.02, 25.976], [-1.219, 1.961, 25.98], [-4.342, 2.594, 25.986], [-3.448, 8.91, 25.975]]}}], "notes_on_the_results": {"notes": ["the search could add or remove atoms at the chemical potentials given, as if from a reservoir, and the interface energy includes what that gained; had the two crystals been their only source, with pure elements left over, the same cells would give 2.39 J/m², or less if those elements reacted in turn"]}, "run_times": ["structure search with the learned potential PET-MAD, 3 runs (170 to 251 atoms): 759 to 1,366 s each on 16 vCPUs (AMD EPYC).", "r²SCAN relaxation in our DFT code, 2 runs (236 to 251 atoms): 482 to 734 s each on 60 vCPUs (AMD EPYC).", "r²SCAN single point in our DFT code (236 atoms): 957 s on 60 vCPUs (AMD EPYC).", "r²SCAN single point in our DFT code (251 atoms): 359 s on 60 vCPUs (Intel Xeon)."]}